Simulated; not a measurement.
{"formula": "Fe2Co2Al", "space_group": "R-3m", "property": "optical response and colour of a metal", "method": {"name": "r²SCAN", "program": "dft", "known_error": "In our tests on 21 metals, its reflectance near 633 nm missed the measured one by 4 percentage points in the median, but by 19 to 28 in copper, TiN and AuAl₂, and in an earlier test by 38 in VN."}, "notes": ["The spectrum is that of independent particles, without local fields or spin–orbit coupling. The free electrons' damping isn't calculated, but taken as 0.1 eV. The transitions between bands are smeared by 0.1 eV, and their lifetimes, which would smooth peaks and dips, are left out.", "A reflectance is a flat surface's at normal incidence, and the colour is that of its mirror reflection in daylight. They and ε are means over polarisations. The film is free-standing and has that mean ε, and the sunlight is AM1.5G. The sphere is far smaller than the wavelength, and a value for a range is a mean over photon energy. The dip is the lowest clear local minimum from 390 to 750 nm, and its place is only rough.", "These are the figures of the magnetic order that is given, and can change much with that order. The plasma energy and colour can be far off if the moments are false.", "The lowest plasmon is taken as the first energy at which ε₁ rises through zero with an ε₂ under 2, or under 5 if that zero is sharp. The strongest peak of energy loss can lie far higher. Over 8 eV ε₁ often grazes zero, so the plasmon can be many eV wide, and another zero could have counted. Its energy hasn't been tested against measurement.", "The remaining notes are on the crystal's structure and ground state.", "r²SCAN puts the magnetic metals Cr, Fe and Co too low in energy beside many of their compounds, so one that has been made can seem unstable, most of all where that element is among its competing phases.", "r²SCAN can give a metal moments that are too large, or that the real one lacks, and can choose the wrong order."], "values": {"unscreened_plasma_energy_of_free_electrons_eV": 6.45, "least_unscreened_plasma_energy_over_polarisations_eV": 6.16, "polarisation_of_plasmon_and_onset": "none, as they are those of the mean ε", "lowest_plasmon_eV": 17.29, "interband_onset_eV": null, "reflectance_percent": {"450 nm": 49, "550 nm": 54, "633 nm": 57, "650 nm": 56}, "permittivity_at_633_nm": {"ε1": -2.6, "ε2": 20}, "dip_in_reflectance": {"wavelength_nm": 450, "reflectance_percent": 49}, "interband_ε2": {"0.5 eV": 38, "0.75 eV": 17, "1 eV": 12, "1.25 eV": 12, "1.5 eV": 16, "2 eV": 19, "3 eV": 15, "5 eV": 6.2}, "plasmonic_quality_−ε1/ε2_at_633_nm": 0.13, "colour_CIELAB": {"L*": 78, "a*": 2, "b*": 5, "C*": 5}, "sunlight_absorbed_by_an_opaque_piece_percent": 37, "daylight_through_a_10_nm_film_percent": 26, "width_of_hyperbolic_range_eV": 0.0, "absorption_of_a_small_sphere_in_water_um2_per_um3": {"400 to 700 nm": 16, "700 to 1350 nm": 6.8}, "mean_interband_ε2_from_800_to_2500_nm": 16}, "structure": {"cell": {"a": 4.01, "c": 12.512}, "sites": [["Fe", "6c", 0, 0, 0.2072], ["Co", "6c", 0, 0, 0.4031], ["Al", "3a", 0, 0, 0]], "relaxed_in": "r²SCAN", "starting_structure": "a calculated one from the Alexandria database"}, "ground_state": {"method": "r²SCAN", "program": "dft", "energy_above_hull_meV_per_atom": 40, "magnetic_order": "ferromagnetic"}, "notes_on_the_results": {"notes": ["The free electrons' plasma energy is 6.45 eV (6.6 across c and 6.2 along c). The mean ε₁ first rises through zero at 2.74 eV, but with an ε₂ of 15 that is too damped to count as a plasmon. The lowest zero that is sharp, or has little loss, is the plasmon at 17.29 eV.", "Up to 8 eV, the mean ε₂ of the transitions between bands has a local peak of 20 at 1.9 eV. It is already over 1 at 0.3 eV, the lowest energy that is looked at, so no onset is given. A clear window, in which it stays under 1 just above the plasmon, is looked for only where the plasmon lies under 5 eV.", "The absorption of a small sphere of it in water has no strong, clear peak between 0.5 and 5 eV, but rises to 78 μm² per μm³ by 5 eV. The sphere's plasmon needs ε₁ near −3.5 and a small ε₂.", "From 7.48 eV to 8 eV, the highest that is looked at, ε₁ is negative for one polarisation and positive for another, and that is the widest of several such stretches. But to count as hyperbolic it has to be larger in size than ε₂ in both, and no such range is 0.05 eV wide. Within that stretch it comes nearest at 7.98 eV, where ε is −0.60 + 5.8i across c and 0.59 + 5.8i along c."]}, "run_times": {"this_property": ["r²SCAN single point with independent-particle optics (5 atoms, 1,600 k-points, 40 empty bands, spin-polarised): 11 min on 4 vCPUs (AMD EPYC)."]}}